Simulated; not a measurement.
{"formula": "ZrRh2IrB", "space_group": "P4/mmm", "property": "relaxed structure and formation energy", "method": {"name": "r²SCAN", "program": "our DFT code", "known_error": "On alloys and other crystals with few anions or none in our tests, it missed measured formation enthalpies by 0.05 eV per atom and volumes by 1.5% on average. Its competing phases and elements may have used any of our builds. Put on one zero, their energies agreed within 0.13 meV per atom in nine of ten, but about one magnetic run in fifty ended in another state."}, "notes": ["A learned potential took the relaxation's first steps, and DFT finished it. No distortion of lower symmetry was looked for, except any that an order of spins or orbitals brings, so the crystal may be unstable against one.", "The values with spin–orbit coupling rest on a further run, with no atom moved. All the others leave it out. In our tests on six compounds, our DFT code and VASP differed by 0.01 eV per atom on average in the coupling's effect on the formation energy.", "The hull is built from a list of measured and predicted phases of these elements, in the same method. Most of those were relaxed by a learned potential and then loosely by DFT, which in a few left the potential's cell as it was.", "In our tests the cohesive energies of 22 transition metals missed by 0.4 eV per atom on average, and a compound carries its elements' errors in proportion.", "Our list of phases has no other structure of this formula, so none was compared."], "caution": "Some of these results are doubtful; see the notes after them.", "values": {"formation_energy_eV_per_atom": -0.762, "energy_above_hull_meV_per_atom": 81, "cohesive_energy_eV_per_atom": 6.74, "band_gap_eV": 0.0, "states_at_fermi_level_per_eV_per_atom": 0.03, "unenhanced_sommerfeld_coefficient_mJ_per_K2_per_mol_of_atoms": 0.07, "density_g_per_cm3": 11.84, "volume_Å3_per_atom": 14.02, "magnetic_order": "none", "formation_energy_with_spin_orbit_eV_per_atom": -0.751, "band_gap_with_spin_orbit_eV": 0.0, "states_at_fermi_level_with_spin_orbit_per_eV_per_atom": 0.04, "dimensions_of_bonding": 3, "is_polar": false, "nearest_neighbours_Å": {"Ir–B": 2.06, "Rh–B": 2.06, "Zr–Rh": 2.91}, "neighbours": {"Zr": "8 Rh at 2.91 Å and 4 Ir at 2.92 Å [cuboctahedron]", "Rh": "2 B at 2.06 Å (180° apart), 4 Zr at 2.91 Å, 4 Ir at 2.91 Å and 4 Rh at 2.92 Å", "Ir": "2 B at 2.06 Å (180° apart), 8 Rh at 2.91 Å and 4 Zr at 2.92 Å", "B": "2 Ir at 2.06 Å and 4 Rh at 2.06 Å [BIr₂Rh₄ octahedron]"}, "lowest_mixture_of_other_formulas": [{"formula": "Zr2Rh4Ir2B", "space_group": "I4/mmm", "share_of_atoms": 0.75, "formation_energy_eV_per_atom": -0.892, "structure_is_from": "Alexandria"}, {"formula": "RhB", "space_group": "P6_3/mmc", "share_of_atoms": 0.133, "formation_energy_eV_per_atom": -0.435, "structure_is_from": "the Materials Project"}, {"formula": "ZrB2", "space_group": "P6/mmm", "share_of_atoms": 0.067, "formation_energy_eV_per_atom": -1.063, "structure_is_from": "the Materials Project"}, {"formula": "Zr2Ir6B", "space_group": "Fm-3m", "share_of_atoms": 0.05, "formation_energy_eV_per_atom": -0.887, "structure_is_from": "the Materials Project"}], "energy_above_that_mixture_meV_per_atom": 81}, "structure": {"cell": {"a": 4.128, "c": 4.114}, "sites": [["Zr", "1a", 0, 0, 0], ["Rh", "2e", 0, 0.5, 0.5], ["Ir", "1c", 0.5, 0.5, 0], ["B", "1d", 0.5, 0.5, 0.5]], "relaxed_in": "r²SCAN", "before_relaxation": {"source": "a calculated one from the Alexandria database", "space_group": "P4/mmm", "cell": {"a": 4.161, "c": 4.153}, "sites": [["Zr", "1a", 0, 0, 0], ["Rh", "2e", 0, 0.5, 0.5], ["Ir", "1c", 0.5, 0.5, 0], ["B", "1d", 0.5, 0.5, 0.5]]}}, "notes_on_the_results": {"notes": ["The states at the Fermi level are averaged over about 0.1 eV. Its bands overlap so little that this average may be what gives it most of them, so they and the Sommerfeld coefficient are only rough.", "The formation energy is relative to ω-Zr (lower in r²SCAN than its usual form), fcc Rh, fcc Ir and α-rhombohedral B.", "No lower state came from starting with parallel spins.", "It has no gap, as the valence and conduction bands overlap, by at least 0.16 eV.", "With spin–orbit coupling it has no gap, as the valence and conduction bands overlap by at least 0.12 eV. Without it there is none, as they overlap by at least 0.16 eV. The two overlaps come from different k-points, so a change in them needn't all be the coupling's.", "Its bands, in r²SCAN, touch or overlap only slightly, and that functional can close a real gap."]}, "run_times": {"relaxation_and_ground_state": ["The learned potential PET-MAD, first guess at the structure, which DFT may not use (5 atoms): 13 s on 4 vCPUs (AMD EPYC).", "Our DFT code, r²SCAN single point, 5 runs (5 atoms): from 5 s (432 k-points, light settings) to 11 s (432 k-points, spin-polarised, light settings) on 4 vCPUs (Intel Xeon), summing to 39 s.", "Our DFT code, r²SCAN relaxation (5 atoms, 588 k-points, 5 steps): 16 s on 4 vCPUs (Intel Xeon).", "Our DFT code, r²SCAN single point with band energies, 3 runs (5 atoms, 588 k-points): from 7 s (bands at 6 k-points) to 12 s (bands at 270 k-points) on 4 vCPUs (Intel Xeon), summing to 28 s.", "Our DFT code, r²SCAN single point with band energies (5 atoms, 588 k-points, bands at 906 k-points): 9 s on 16 vCPUs (Intel Xeon).", "Our DFT code, r²SCAN single point with density of states (5 atoms, 250 k-points, 2,000-point k-mesh for the density of states): 16 s on 4 vCPUs (Intel Xeon).", "Our DFT code, r²SCAN+SOC single point with density of states (5 atoms, 250 k-points, 2,000-point k-mesh for the density of states): 17 s on 16 vCPUs (Intel Xeon).", "Our DFT code, r²SCAN+SOC single point with band energies (5 atoms, 250 k-points, bands at 12 k-points): 14 s on 4 vCPUs (Intel Xeon).", "Together these used 15 vCPU-minutes."]}}